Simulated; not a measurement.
{"formula": "K3Mg2H7", "space_group": "I4/mmm", "property": "effective masses", "method": {"name": "r²SCAN without spin–orbit coupling or phonons, as the bare bands' conductivity masses, averaged over each edge's carriers at 300 K", "program": "The DFT code and BoltzTraP2 26.3.1", "known_error": "In our tests against HSE06 with spin–orbit coupling, r²SCAN's mean masses were 8% off for the electrons of 12 semiconductors and 13% off for the holes of nine, which were mostly too light."}, "notes": ["A carrier's mass is the harmonic mean over directions.", "The distance to the next band is the least at one k-point, among the states within 0.1 eV of the edge.", "Coordinates of k are in the reciprocal axes of the conventional cell.", "The remaining notes are on the crystal's structure and ground state.", "The gap in r²SCAN is typically 20 to 30% too narrow, by our tests."], "values": {"electron_mass_mₑ": 0.72, "electron_masses_by_direction_mₑ": {"in the ab plane": 0.65, "along c": 0.9}, "electron_density_of_states_mass_mₑ": 1.9, "effective_density_of_conduction_states_at_300_K_per_cm3": 6.6e+19, "conduction_bottom_at": "near k = (0.33, 0.33, 1)", "distance_to_the_next_conduction_band_eV": 0.6, "hole_mass_mₑ": 1.2, "hole_masses_by_direction_mₑ": {"in the ab plane": 0.81, "along c": 18}, "hole_density_of_states_mass_mₑ": 2.5, "effective_density_of_valence_states_at_300_K_per_cm3": 9.7e+19, "valence_top_at": "zone-boundary point k = (0, 0, 1)", "distance_to_the_next_valence_band_eV": 0.16}, "structure": {"cell": {"a": 4.003, "c": 21.491}, "sites": [["K", "2a", 0, 0, 0], ["K", "4e", 0, 0, 0.1833], ["Mg", "4e", 0, 0, 0.4068], ["H", "2b", 0, 0, 0.5], ["H", "4e", 0, 0, 0.314], ["H", "8g", 0, 0.5, 0.0927]], "relaxed_in": "r²SCAN", "starting_structure": "a calculated one, made by putting other elements into a structure from the Materials Project or the Crystallography Open Database and relaxing it with the learned potential PET-OMat"}, "ground_state": {"method": "r²SCAN", "program": "dft", "energy_above_hull_meV_per_atom": 0, "magnetic_order": "none"}, "run_times": {"this_property": ["r²SCAN single point with band energies, 3 runs (12 atoms, 64 k-points): from 6 s (bands at 40 k-points) to 9 s (bands at 103 k-points) on 4 vCPUs, summing to 22 s.", "r²SCAN single point with band energies, 4 runs (12 atoms, 64 k-points): from 7 s (bands at 218 k-points) to 8 s (bands at 320 k-points) on 16 vCPUs (AMD EPYC), summing to 30 s.", "BoltzTraP2, band interpolation and Boltzmann transport (12 atoms, 4 bands, 569 irreducible k-points): 15 s on 4 vCPUs (Intel Xeon).", "Together these used 10 vCPU-minutes."]}}